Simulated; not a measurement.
{"formula": "CaPbMo2O8", "space_group": "P-3m1", "property": "relaxed structure and formation energy", "method": {"name": "r²SCAN", "program": "dft", "known_error": "On oxides and halides in our tests, it missed measured formation enthalpies by 0.07 eV per atom and volumes by 1% on average. Its competing phases and elements may have used any of our builds. Put on one zero, their energies agreed within 0.13 meV per atom in nine of ten, but about one magnetic run in fifty ended in another state."}, "notes": ["A learned potential took the relaxation's first steps, and DFT finished it. No distortion of lower symmetry was looked for, except any that an order of spins or orbitals brings, so the crystal may be unstable against one.", "The values with spin–orbit coupling rest on a further run, with no atom moved. All the others leave it out. In our tests on four compounds of Pb, formation energies lay 0.12 eV per atom below measured enthalpies on average without the coupling, and 0.03 below with it.", "The hull is built from a list of measured and predicted phases of these elements, in the same method. Most of those were relaxed by a learned potential and then loosely by DFT, which in a few left the potential's cell as it was.", "In our tests the cohesive energies of 22 transition metals missed by 0.4 eV per atom on average, and a compound carries its elements' errors in proportion.", "Without spin–orbit coupling, which lowers free atoms of Tl, Pb, Bi and Po, the cohesive energy is too high.", "A label such as O1 counts that element's sites, in the structure's order.", "The formation energy is relative to fcc Ca, fcc Pb, bcc Mo and O₂ molecules.", "Our list of phases has no other structure of this formula, so none was compared.", "In a wide-gap oxide of Ti, V, Nb, Ta, Mo or W, the gap in r²SCAN is typically 0 to 15% below the measured edge of absorption, by our tests.", "With spin–orbit coupling a gap in r²SCAN is usually too narrow, so it needn't be nearer the real one than the gap without."], "structure": {"cell": {"a": 5.917, "c": 7.066}, "sites": [["Ca", "1a", 0, 0, 0], ["Pb", "1b", 0, 0, 0.5], ["Mo", "2d", "1/3", "2/3", 0.2992], ["O", "2d", "1/3", "2/3", 0.5436], ["O", "6i", 0.1675, 0.8325, 0.2228]], "relaxed_in": "r²SCAN", "before_relaxation": {"source": "a calculated one from the Alexandria database", "space_group": "P-3m1", "cell": {"a": 6.026, "c": 7.107}, "sites": [["Ca", "1a", 0, 0, 0], ["Pb", "1b", 0, 0, 0.5], ["Mo", "2d", "1/3", "2/3", 0.2982], ["O", "2d", "1/3", "2/3", 0.5448], ["O", "6i", 0.1672, 0.8328, 0.2224]]}}, "values": {"formation_energy_eV_per_atom": -2.28, "energy_above_hull_meV_per_atom": 85, "cohesive_energy_eV_per_atom": 5.52, "band_gap_eV": 3.87, "gap_is_direct": true, "least_direct_gap_eV": 3.87, "density_g_per_cm3": 4.4, "volume_Å3_per_atom": 17.86, "magnetic_order": "none", "formation_energy_with_spin_orbit_eV_per_atom": -2.249, "band_gap_with_spin_orbit_eV": 3.48, "least_direct_gap_with_spin_orbit_eV": 3.48, "dimensions_of_bonding": 3, "is_polar": false, "nearest_neighbours_Å": {"Mo–O": 1.73, "Ca–O": 2.33, "Pb–O": 2.61}, "neighbours": {"Ca": "6 O at 2.33 Å [CaO₆ octahedron, angles 79 to 101°]", "Pb": "6 O at 2.61 Å", "Mo": "4 O (1 at 1.73 and 3 at 1.78 Å) [MoO₄ tetrahedron]", "O1": "1 Mo at 1.73 Å", "O2": "1 Mo at 1.78 Å, 1 Ca at 2.33 Å and 1 Pb at 2.61 Å"}, "shortest_distances_of_other_pairs_Å": {"Ca–Pb": 3.53, "Pb–Mo": 3.7}, "lowest_mixture_of_other_formulas": [{"formula": "CaMoO4", "space_group": "I4_1/a", "share_of_atoms": 0.5, "formation_energy_eV_per_atom": -2.755, "structure_is_from": "the Materials Project"}, {"formula": "PbMoO4", "space_group": "I4_1/a", "share_of_atoms": 0.5, "formation_energy_eV_per_atom": -1.974, "structure_is_from": "the Materials Project"}], "energy_above_that_mixture_meV_per_atom": 85}, "notes_on_the_results": {"notes": ["Through its 6 O, Ca shares faces with 2 Pb, and corners with 6 Mo. Through its 6 O, Pb shares faces with 2 Ca, and corners with 6 Mo. Through its 4 O, Mo shares corners with 3 Ca and 3 Pb.", "No moments survive from a start with parallel spins.", "The band gap is direct, at A."]}, "run_times": {"relaxation_and_ground_state": ["The learned potential PET-MAD, first guess at the structure, which DFT may not use (12 atoms): 12 s on 4 vCPUs (AMD EPYC).", "r²SCAN single point, 3 runs (12 atoms): from 6 s (36 k-points) to 18 s (243 k-points) on 4 vCPUs (Intel Xeon), summing to 36 s.", "r²SCAN relaxation (12 atoms, 4×4×4 k-mesh, 6 steps): 17 s on 4 vCPUs (Intel Xeon).", "r²SCAN single point with band energies, 2 runs (12 atoms, 4×4×4 k-mesh): 10 s (bands at 3 k-points) and 15 s (bands at 40 k-points) on 4 vCPUs (Intel Xeon).", "r²SCAN+SOC single point with band energies, 2 runs (12 atoms, 36 k-points): 10 s (bands at 9 k-points) and 14 s (with a search for the band edges over many further k-points) on 16 vCPUs (Intel Xeon).", "Together these used 12 vCPU-minutes."]}}